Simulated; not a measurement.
{"formula": "LaPdAl3", "space_group": "I-4m2", "property": "electric field gradients and quadrupole couplings", "method": {"name": "r²SCAN", "program": "our DFT code", "known_error": "In our tests on 74 crystals, 83 quadrupole couplings of various elements lay typically 10% from the measured ones, and within 25% four times in five, though small ones can be far off."}, "notes": ["The gradients are for atoms at rest. Vzz is the tensor's principal value of largest size. A coupling is the size of eQVzz/h, for the isotope's tabulated quadrupole moment Q (Stone, IAEA, INDC(NDS)-0833, 2021). A site's number counts its element's sites in the structure's order.", "The gradient at Pd is what is left of large parts that cancel. In our repeats of gradients over 0.3 × 10²¹ V/m² that passed our other checks, our DFT code's and VASP's sizes differed by over a quarter at 3 of 36 sites of Pd and 12 of 55 of Pt."], "caution": "Some of these results are doubtful; see the notes after them.", "structure": {"cell": {"a": 4.314, "c": 10.943}, "sites": [["La", "2a", 0, 0, 0], ["Pd", "2c", 0, 0.5, 0.25], ["Al", "2d", 0, 0.5, 0.75], ["Al", "4e", 0, 0, 0.3802]], "relaxed_in": "r²SCAN", "starting_structure": "a guess, made by putting other elements into another crystal's structure, and relaxing or resizing it with learned potentials"}, "values": {"sites": {"La": {"Vzz_1e21_V_per_m2": 3.47, "asymmetry": 0.0, "isotope": "139La", "quadrupole_coupling_size_MHz": 17.3, "highest_NQR_line_MHz": 3.7}, "Pd": {"Vzz_1e21_V_per_m2": -3.3, "asymmetry": 0.0, "isotope": "105Pd", "quadrupole_coupling_size_MHz": 52.7, "highest_NQR_line_MHz": 15.8}, "Al1": {"Vzz_1e21_V_per_m2": -1.33, "asymmetry": 0.0, "Vzz_axis": "along c", "isotope": "27Al", "quadrupole_coupling_size_MHz": 4.72, "highest_NQR_line_MHz": 1.42}, "Al2": {"Vzz_1e21_V_per_m2": 0.36, "asymmetry": 0.28, "Vzz_axis": "along c (towards a neighbouring Al)", "isotope": "27Al", "quadrupole_coupling_size_MHz": 1.26, "highest_NQR_line_MHz": 0.373}}}, "ground_state": {"method": "r²SCAN", "program": "our DFT code", "energy_above_hull_meV_per_atom": 75, "magnetic_order": "none"}, "notes_on_the_results": {"notes": ["By Löwdin's projections, Al1's p orbital along the axis of Vzz holds 0.79 electrons, and the two across it 0.74 each on average; Al2's p orbital along the axis of Vzz holds 0.74 electrons, and the two across it 0.79 each on average. These counts move charge from anions to cations, so they compare only between sites with like neighbours, and to about 0.03 electron. In our tests an imbalance of under 0.2 electron followed the gradient poorly.", "At La and Pd, a coarser mesh of k-points may change the gradient by up to a quarter, or by 0.04 × 10²¹ V/m² where it is small.", "The remaining notes are on the crystal's structure and ground state.", "The crystal lies 75 meV per atom above another structure of this formula, one from Alexandria in space group I4mm."]}, "run_times": {"this_property": ["Our DFT code, r²SCAN single point with electric field gradients, 2 runs (5 atoms): 21 s (1,944 k-points) and 34 s (4,000 k-points) on 4 vCPUs (Intel Xeon).", "Our DFT code, r²SCAN single point (5 atoms, 864 k-points): 13 s on 4 vCPUs (Intel Xeon).", "Together these used 4.5 vCPU-minutes."]}}